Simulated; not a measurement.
{"formula": "FrLuSe2", "space_group": "R-3m", "property": "electric field gradients and quadrupole couplings", "method": {"name": "r²SCAN+rVV10", "program": "dft", "known_error": "In our tests on 74 crystals, 83 quadrupole couplings of various elements lay typically 10% from the measured ones, and within 25% four times in five, though small ones can be far off."}, "notes": ["The gradients are for atoms at rest. Vzz is the tensor's principal value of largest size. A coupling is the size of eQVzz/h, for the isotope's tabulated quadrupole moment Q (Stone, IAEA, INDC(NDS)-0833, 2021).", "Spin–orbit coupling is left out, which can move the gradients at and beside Lu. In our tests it moved some heavy elements' by next to nothing, and Bi's in Bi₂Se₃ by over half.", "We haven't compared a gradient at Fr with measurement, so the known error doesn't cover it.", "The remaining notes are on the crystal's structure and ground state.", "Nearly all the compounds of Fr from which the hull is built are copies of like elements' compounds, so a missing competing phase is likelier than usual.", "The gap in r²SCAN+rVV10 is typically 20 to 30% too narrow, by our tests.", "With spin–orbit coupling a gap in r²SCAN+rVV10 is usually too narrow, so it needn't be nearer the real one than the gap without."], "values": {"sites": {"Fr": {"Vzz_1e21_V_per_m2": -42.0, "asymmetry": 0.0}, "Lu": {"Vzz_1e21_V_per_m2": 3.19, "asymmetry": 0.0, "Vzz_axis": "along c", "isotope": "175Lu", "quadrupole_coupling_size_MHz": 269, "highest_NQR_line_MHz": 57.6}, "Se": {"Vzz_1e21_V_per_m2": -0.89, "asymmetry": 0.0}}}, "structure": {"cell": {"a": 4.141, "c": 25.354}, "sites": [["Fr", "3a", 0, 0, 0], ["Lu", "3b", 0, 0, 0.5], ["Se", "6c", 0, 0, 0.2265]], "relaxed_in": "r²SCAN+rVV10", "starting_structure": "a guess, made by putting other elements into another crystal's structure, with its cell estimated from like compounds, by learned potentials and a fit to DFT's volumes"}, "ground_state": {"method": "r²SCAN+rVV10", "program": "dft", "energy_above_hull_meV_per_atom": 0, "magnetic_order": "none"}, "run_times": {"this_property": ["r²SCAN+rVV10 single point with electric field gradients (4 atoms, 392 k-points): 23 s on 4 vCPUs (Intel Xeon)."]}}